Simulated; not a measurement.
{"formula": "NaSbTeS", "space_group": "R3m", "property": "electric field gradients and quadrupole couplings", "method": {"name": "r²SCAN+rVV10", "program": "dft", "known_error": "In our tests on 74 crystals, 83 quadrupole couplings of various elements lay typically 10% from the measured ones, and within 25% four times in five, though small ones can be far off."}, "notes": ["The gradients are for atoms at rest. Vzz is the tensor's principal value of largest size. A coupling is the size of eQVzz/h, for the isotope's tabulated quadrupole moment Q (Stone, IAEA, INDC(NDS)-0833, 2021).", "Spin–orbit coupling is left out, which can move the gradients at and beside Sb and Te. In our tests it moved some heavy elements' by next to nothing, and Bi's in Bi₂Se₃ by over half.", "The remaining notes are on the crystal's structure and ground state.", "The gap in r²SCAN+rVV10 is typically 20 to 30% too narrow, by our tests.", "With spin–orbit coupling a gap in r²SCAN+rVV10 is usually too narrow, so it needn't be nearer the real one than the gap without."], "values": {"sites": {"Na": {"Vzz_1e21_V_per_m2": 0.021, "asymmetry": 0.0, "isotope": "23Na", "quadrupole_coupling_size_MHz": 0.053, "highest_NQR_line_MHz": 0.027}, "Sb": {"Vzz_1e21_V_per_m2": 0.195, "asymmetry": 0.0, "Vzz_axis": "along c", "isotope": "121Sb", "quadrupole_coupling_size_MHz": 2.56, "highest_NQR_line_MHz": 0.767}, "Te": {"Vzz_1e21_V_per_m2": 3.26, "asymmetry": 0.0}, "S": {"Vzz_1e21_V_per_m2": -2.08, "asymmetry": 0.0, "isotope": "33S", "quadrupole_coupling_size_MHz": 3.49, "highest_NQR_line_MHz": 1.74}}}, "structure": {"cell": {"a": 4.162, "c": 21.269}, "sites": [["Na", "3a", 0, 0, 0], ["Sb", "3a", 0, 0, 0.4766], ["Te", "3a", 0, 0, 0.229], ["S", "3a", 0, 0, 0.7395]], "relaxed_in": "r²SCAN+rVV10", "starting_structure": "a calculated one from the Alexandria database"}, "ground_state": {"method": "r²SCAN+rVV10", "program": "dft", "energy_above_hull_meV_per_atom": 41, "magnetic_order": "none"}, "notes_on_the_results": {"notes": ["By Löwdin's projections, Sb's p orbital along the axis of Vzz holds 0.83 electrons, and the two across it 0.82 each on average. These counts move charge from anions to cations, so they compare only between sites with like neighbours, and to about 0.03 electron. In our tests an imbalance of under 0.2 electron followed the gradient poorly."]}, "run_times": {"this_property": ["r²SCAN+rVV10 single point with electric field gradients (4 atoms, 392 k-points): 14 s on 4 vCPUs (Intel Xeon).", "r²SCAN+rVV10 single point (4 atoms, 392 k-points): 24 s on 4 vCPUs (Intel Xeon).", "Together these used 2.5 vCPU-minutes."]}}